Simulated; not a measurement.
{"formula": "MnRuAs", "space_group": "P-62m", "property": "plasma frequency and Fermi velocity", "method": {"name": "r²SCAN", "program": "The DFT code and BoltzTraP2 26.3.1", "known_error": "In our tests on 28 metals, its plasma frequencies missed the measured ones by 13% in the median and were mostly too high, most of all in the magnets Fe and FeSn, at 1.7 and 2.6 times the measured."}, "notes": ["BoltzTraP2 interpolated the bands from 140 irreducible k-points. The sums over the Fermi surface are at 300 K, without spin–orbit coupling. The plasma frequency is Drude's, unscreened. All electrons are taken to have one mean free path λ, which isn't calculated. Correlations that make electrons heavier are left out.", "These are the figures of the magnetic order that is given, and can change much with that order.", "The remaining notes are on the crystal's structure and ground state.", "r²SCAN can give a metal moments that are too large, or that the real one lacks, and can choose the wrong order.", "r²SCAN's large moments on Mn made several metals' volumes over 5% too large in our tests."], "caution": "The crystal's structure or ground state is in some doubt; see the notes after the results.", "structure": {"cell": {"a": 6.517, "c": 3.611}, "sites": [["Mn", "3f", 0.4032, 0, 0], ["Ru", "3g", 0.743, 0, 0.5], ["As", "1a", 0, 0, 0], ["As", "2d", "1/3", "2/3", 0.5]], "relaxed_in": "r²SCAN", "starting_structure": "a measured one from the Crystallography Open Database"}, "values": {"plasma_frequency_eV": 2.89, "rms_fermi_velocity_1e5_m_per_s": 4.93, "resistivity_times_mean_free_path_1e-16_ohm_m2": 29.7, "lowest_plasma_frequency_eV": 2.1, "highest_plasma_frequency_eV": 4.04, "resistivity_times_mean_free_path_along_best_axis_1e-16_ohm_m2": 15.1, "resistivity_times_mean_free_path_along_worst_axis_1e-16_ohm_m2": 57.3, "spin_polarisation_of_current_percent": -45}, "ground_state": {"method": "r²SCAN", "program": "dft", "energy_above_hull_meV_per_atom": 0, "magnetic_order": "ferromagnetic"}, "notes_on_the_results": {"notes": ["The plasma frequency is 2.10 eV in the ab plane and 4.04 along c, with a root mean square of 2.89.", "The resistivity times λ is 57.3 × 10⁻¹⁶ Ω m² in the ab plane and 15.1 along c, with a harmonic mean of 29.7.", "The mean plasma frequency is 1.52 eV for the majority spin and 2.46 eV for the minority spin, which add in squares. In these sums the two spins have 0.05 and 0.15 states per eV and atom, with root-mean-square velocities of 5.24 and 4.83 × 10⁵ m/s. With one relaxation time, the current's spin polarisation is 45%, in favour of the minority spin.", "The remaining notes are on the crystal's structure and ground state.", "Learned potentials relaxed some other structures of this formula and put them higher, and DFT didn't calculate them, so one may still be lower."]}, "run_times": {"this_property": ["r²SCAN single point with band energies, 3 runs (9 atoms, 896 k-points, spin-polarised): from 31 s (bands at 56 k-points) to 1.9 min (bands at 320 k-points) on 16 vCPUs (AMD EPYC), summing to 3.4 min.", "BoltzTraP2, band interpolation and Boltzmann transport, 2 runs (9 atoms, 8 bands): 7 s (56 irreducible k-points) and 7 s (140 irreducible k-points) on 4 vCPUs (Intel Xeon).", "Together these used 56 vCPU-minutes."]}}